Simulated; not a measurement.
{"formula": "Cu6Fe2SnS8", "space_group": "P-4m2", "property": "refractive index and optical absorption", "method": {"name": "r²SCAN by independent particles, moved to HSE06's gap, without excitons, local fields, phonons or spin–orbit coupling", "program": "dft", "known_error": "We have no test on magnets, and in our tests on 54 other crystals with direct gaps over 1.2 eV, it missed the refractive index measured below the gap by 3% on average."}, "notes": ["HSE06 can open a false gap in a magnetic chalcogenide, pnictide or intermetallic compound of V, Cr, Fe, Co or Ni that is really a metal, or make a real gap far too wide: in one of our tests three times the measured one.", "The onsets share the error of HSE06's gap. In our tests on 44 magnetic insulators of 3d metals, HSE06 missed the measured gap, mostly an edge of absorption, by 0.7 eV on average, and was usually too wide.", "Coordinates of k are in the reciprocal axes of the conventional cell.", "The remaining notes are on the crystal's structure and ground state.", "r²SCAN can choose the wrong magnetic order, or give one to a crystal that really has none."], "caution": "Some of these results are doubtful; see the notes after them.", "structure": {"cell": {"a": 7.556, "c": 5.341}, "sites": [["Cu", "2g", 0, 0.5, 0.5033], ["Cu", "4h", 0.2515, 0.2515, 0], ["Fe", "1a", 0, 0, 0], ["Fe", "1d", 0, 0, 0.5], ["Sn", "1c", 0.5, 0.5, 0.5], ["S", "4j", 0.2427, 0, 0.251], ["S", "4k", 0.2359, 0.5, 0.2419]], "relaxed_in": "r²SCAN", "starting_structure": "a measured one from the Crystallography Open Database"}, "values": {"refractive_index_at_long_wavelengths": 3.4, "electronic_permittivity": 11.5, "refractive_index_at_589_nm": 4.07, "refractive_index_at_589_nm_by_polarisation": {"across c": 4.12, "along c": 3.98}, "birefringence_at_long_wavelengths": 0.054, "birefringence_at_589_nm": 0.138, "abbe_number": null, "onset_of_direct_absorption_at_1_per_μm_eV": 1.37, "onset_above_band_gap_eV": 0.33, "onset_of_direct_absorption_at_10_per_μm_eV": 1.55, "direct_absorption_at_589_nm_per_μm": 52, "efficiency_of_an_ideal_solar_cell_0.5_μm_thick_by_direct_absorption_percent": 23.5}, "ground_state": {"method": "r²SCAN", "program": "dft", "energy_above_hull_meV_per_atom": 9, "magnetic_order": "ferrimagnetic"}, "notes_on_the_results": {"notes": ["Every transition is moved up by 0.72 eV, which makes the least direct gap 1.20 eV, as in HSE06. The band gap in HSE06 is 1.04 eV, and without a phonon or the flip of a spin nothing is absorbed between the two.", "The transition across r²SCAN's least direct gap, at a point near k = (0.13, 0, 0), is forbidden or nearly so: its Kane energy 2|p|²/m is under 0.01 eV. No transition at that point up to 3.0 eV higher has a mean Kane energy of 1 eV.", "Some polarisation reaches 1 per μm at 1.36 eV, and at 1.45 eV all of them do, a spread of 0.09 eV. By axis, it is first reached at 1.36 eV across c and 1.45 eV along c.", "Up to 8 eV, the mean ε₂, smoothed, has peaks of 19 at 2.2 eV and 7.4 at 5.8 eV.", "Light of 589 nm lies above the direct gap, so the index there is the real part of a complex one, which we haven't tested and which can change fast with the wavelength. The mean index doesn't rise from 656 nm to 486, where it is 4.49 and 2.31, so it has no Abbe number.", "Sunlight (AM1.5G) offers 46.0 mA/cm² above the band gap of 1.04 eV, of which a film 500 nm thick on a mirror, with no reflection at its front, absorbs 34.4. With only the radiative loss of a perfect absorber with that gap, a film's efficiency would be 23.5%. That is as uncertain as the absorption near the edge.", "The shift exceeds the gap that it corrects, so the strength of the absorption near the edge is uncertain. Where that absorption is strong, the index is uncertain too, even at long wavelengths. In a magnet one shift for all transitions is crude, and those within an ion's own shell, which colour many such crystals, are missing.", "The remaining notes are on the crystal's structure and ground state.", "Calculated moments can open a gap as narrow as this crystal's in one that is really a metal, as r²SCAN's do in TaSe₂, though a real gap may also be wider."]}, "run_times": {"this_property": ["HSE06 single point with band energies (17 atoms, 36 k-points, bands at 5 k-points, spin-polarised): 3.6 min on 16 vCPUs (AMD EPYC).", "r²SCAN single point with independent-particle optics, 2 runs (17 atoms, 128 k-points, spin-polarised): 3.0 min (1 k-point for the optics, 31 empty bands) and 22 min (71 empty bands) on 4 vCPUs (AMD EPYC).", "Together these used 2.7 vCPU-hours."]}}